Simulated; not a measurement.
{"step": "cyclo[CH2CHCHCH2CHCHCHCH]* + O* → cyclo[CH2CHCHCHCHCHCHCH]* + OH*", "face": "Cu(111)", "about": "Part of a network of reactions for the thermal atomic layer deposition of Cu on itself. The slab was cut from the crystal at rev-vdW-DF2's lattice (a = 3.608 Å), and is 6.2 Å thick, with its lowest 50% of atoms held. In rev-vdW-DF2's tests of this slab with Cl, CO and an adatom, a finer k-mesh than the energies' moved an energy of adsorption by up to 0.02 eV (1.4%), a wider cell (where the site was the same) by 0.03 eV (2.2%), and more held layers by 0.04 eV (3.0%), where the percentages are of those energies' mean size.", "method": "Plane-wave PAW DFT in our DFT code. rev-vdW-DF2 made the structures and vibrations, from starts that learned potentials proposed, and r²SCAN+rVV10, optB88-vdW and RPBE are single points on those structures. optB88-vdW is close kin to rev-vdW-DF2, so their agreement shows little, and RPBE has no dispersion, so it binds large fragments too weakly. A star marks what is adsorbed. Each fragment is alone in its cell on a clean face, where a film that grows is crowded and rough. Energies are electronic, with no zero-point energy unless they say so. The slab is Cu64, with its lowest 32 atoms held, in a cell of 0.90 nm² by 22.5 Å, with a dipole correction. Its k-mesh is 2×2 shifted for structures and 4×4 shifted for energies, which are extrapolated from a Gaussian smearing of 0.2 eV. Each energy had a search for lower electronic states. rev-vdW-DF2's also tested for a magnet, and the other methods have spin only where it found one. Wavenumbers are with the slab held still, so by the reduced mass the stretch of a bond to one of its atoms is too low, by up to about half where that atom is much the lighter. Reactants and products are each at their lowest found, and apart, from runs that aren't among those timed here. Atoms count as bonded within 1.22 times the sum of their covalent radii plus 0.1 Å, and hollows of different stacking aren't told apart.", "search": "The learned potential PET-MAD began 18 scans and 40 guesses with the bonds half made, and refined the lowest, which it also tried at 24 other places. Another learned potential climbed from 32 copies of the lowest tops. DFT tried 4 of the lowest paths, and a lower one may exist. Moves between sites and conformers are taken to be faster than the step. One calculator jumped between all these structures, which is the likely cause of any warning on its trajectory's energy.", "known_errors": ["Against 15 barriers of small molecules on Ru, Rh, Ir and NiAl, derived from measurements (three are those of functionals that match molecular beams, one of them RPBE), the mean absolute error was 0.41 eV (46% of the mean size) in rev-vdW-DF2, 0.50 (55%) in r²SCAN+rVV10, 0.35 (39%) in optB88-vdW and 0.16 (18%) in RPBE. On average rev-vdW-DF2 put the 7 from the gas 0.56 eV (77%) too low, the 5 splittings on the surface 0.29 eV (31%) too low and the 3 recombinations 0.28 eV (22%) too high. In rev-vdW-DF2, 29 differences between them of over 0.2 eV (0.87 on average) were 58% off, and 86% had the right sign. So rev-vdW-DF2 missed our pass mark (0.2 eV and 25%, with differences under 50% off and 85% right in sign). RPBE met it. Trends between faces are barely tested. No measured case had a halogen, a precursor or a large ligand, or was on Mo or a silicide.", "A random 162 steps were searched again on PET-MAD alone, about three times as hard and from another seed. In rev-vdW-DF2 its top was over 0.1 eV lower (about 14% of a typical barrier) in 24, and that much higher in 11. Only 10 of the lower ones were converged saddles that lead to the products, and those were at most 0.5 eV lower.", "As a test of the program alone, VASP made r²SCAN+rVV10 single points on the same structures for 1099 steps of smaller fragments without spin. Its barriers differed from our DFT code's by a mean 0.004 eV (0.6% of their mean size), and by at most 0.03."], "outcome": "The top is a saddle that was converged on DFT's forces, with a negative curvature along its mode. DFT relaxations from its two sides gave the structures before and after it. Those could stop at 0.05 eV/Å, so either may be a shelf and no true minimum.", "top_above_the_reactants_eV": {"rev-vdW-DF2": 0.33, "r²SCAN+rVV10": 0.47, "optB88-vdW": 0.28, "RPBE": 0.21, "range": "0.26 eV, 81% of their mean size (0.19 eV without RPBE)"}, "reaction_energy_eV": {"rev-vdW-DF2": -0.73, "r²SCAN+rVV10": -0.84, "optB88-vdW": -0.7, "RPBE": -0.59, "range": "0.25 eV, 35% of their mean size (0.14 eV without RPBE)", "signs": "agree"}, "rates": {"about": "By transition-state theory, at kT/h over the highest in free energy of the top and the two sides, with no tunnelling, diffusion or count of equivalent paths. Where two fragments meet, a constant is per site, and is to be multiplied by both coverages. The adsorbate's atoms vibrate harmonically on a rigid slab, with imaginary modes and those under 50 cm⁻¹ raised to that, which understates the entropy of what is loosely bound.", "°C": [200, 300, 400], "forward": {"rev-vdW-DF2_zero_point_change_to_the_top_eV": -0.14, "rev-vdW-DF2_prefactor_over_the_top_at_300_°C_per_s": "9.9e+12", "log10_rate_constant_per_s": {"rev-vdW-DF2": [10.9, 11.3, 11.6], "r²SCAN+rVV10": [9.4, 10.0, 10.5], "optB88-vdW": [11.4, 11.7, 12.0], "RPBE": [12.1, 12.3, 12.5], "range": [2.7, 2.3, 2.0], "range_without_RPBE": [2.0, 1.7, 1.5]}}, "backward": {"rev-vdW-DF2_zero_point_change_to_the_top_eV": -0.1, "rev-vdW-DF2_prefactor_over_the_top_at_300_°C_per_s": "5.8e+12", "log10_rate_constant_per_s": {"rev-vdW-DF2": [2.6, 4.4, 5.6], "r²SCAN+rVV10": [-0.1, 2.2, 3.7], "optB88-vdW": [3.5, 5.1, 6.2], "RPBE": [5.3, 6.6, 7.5], "range": [5.4, 4.4, 3.8], "range_without_RPBE": [3.6, 2.9, 2.5]}}}, "in_rev-vdW-DF2": {"apart": {"cyclo[CH2CHCHCH2CHCHCHCH]*": "C to 1 Cu (×6)", "O*": "O to 3 Cu", "cyclo[CH2CHCHCHCHCHCHCH]*": "C to 1 Cu (×5)", "OH*": "O to 3 Cu"}, "along_the_path": {"before": {"eV_against_the_top_on_the_structures_mesh": -0.34, "parting_C14–H16_Å": 1.1, "forming_H16–O19_Å": 2.48, "bonded": "C to 1 Cu (×4); O to 3 Cu"}, "top": {"eV_against_the_top_on_the_structures_mesh": 0.0, "parting_C14–H16_Å": 1.29, "forming_H16–O19_Å": 1.35, "bonded": "C to 1 Cu (×2); O to 3 Cu"}, "after": {"eV_against_the_top_on_the_structures_mesh": -0.61, "parting_C14–H16_Å": 2.23, "forming_H16–O19_Å": 0.98, "bonded": "C to 1 Cu (×2); O to 3 Cu"}}, "at_the_top": {"bonds_to_the_slab_Å": {"C1–Cu(s)": [2.37], "C5–Cu(s)": [2.18], "O19–Cu(s)": [1.94, 1.95, 1.96]}, "own_bonds_Å": {"C1–C3": 1.45, "C3–C5": 1.4, "C5–C7": 1.51, "C7–C10": 1.5, "C10–C12": 1.35, "C12–C14": 1.47, "C14–H16": 1.29, "C1–C17": 1.4, "C14–C17": 1.44}, "bader_charge_e": -0.96, "bader_charges_e": {"C1": -0.1, "C3": -0.1, "C5": -0.1, "C7": 0.05, "C10": -0.06, "C12": -0.06, "C14": -0.12, "C17": -0.02, "O19": -1.02}, "work_function_eV": {"clean": 5.02, "with_it": 3.96}, "d_band_centre_of_the_bonded_atoms_when_clean_eV": -2.44, "largest_move_of_a_slab_atom_Å": 0.16, "wavenumbers_cm-1": "1034i 61 66 76 113 131 149 186 255 259 299 327 351 393 454 514 576 676 697 703 734 751 793 819 849 861 890 936 940 959 990 1067 1094 1180 1220 1227 1256 1276 1287 1316 1344 1382 1406 1411 1438 1467 1507 1603 2867 2888 2947 2974 2983 3002 3006 3013 3025", "structure_Å": "C1 0.00 0.00 2.48; H2 -1.06 -0.27 2.51; C3 0.17 1.40 2.18; H4 -0.81 1.90 2.03; C5 1.24 2.29 2.33; H6 0.93 3.34 2.39; C7 2.49 1.98 3.12; H8 2.15 1.68 4.13; H9 3.04 2.93 3.23; C10 3.46 0.94 2.64; H11 4.45 1.33 2.36; C12 3.35 -0.40 2.74; H13 4.27 -0.97 2.52; C14 2.22 -1.26 3.13; H15 2.47 -1.91 3.99; H16 2.37 -2.21 2.27; C17 0.81 -0.98 3.05; H18 0.22 -1.82 3.44; O19 2.69 -3.00 1.23; Cu(s) 0.13 -0.13 0.11; Cu(s) 1.42 2.14 0.16; Cu(s) 2.68 -4.60 0.08; Cu(s) 1.35 -2.30 -0.01; Cu(s) 4.05 -2.28 0.04"}}, "run_times": ["a search for a fragment's poses with the learned potential PET-MAD (82 atoms): 587 s on 16 vCPUs (Intel Xeon).", "a search for a step's saddles with the learned potential PET-MAD (83 atoms): 1,793 s on 16 vCPUs (Intel Xeon).", "rev-vdW-DF2 search for a saddle and its ends in our DFT code, with the learned potential PET-MAD choosing the steps, 2 runs (83 atoms): 493 to 886 s each on 16 vCPUs (AMD EPYC, Intel Xeon).", "rev-vdW-DF2 relaxation of a slab in our DFT code (64 atoms): 33 s on 16 vCPUs (AMD EPYC).", "rev-vdW-DF2 single point on a slab in our DFT code, with a search for lower electronic states, 3 runs (64 to 83 atoms): 61 to 590 s each on 16 vCPUs (AMD EPYC, Intel Xeon).", "r²SCAN+rVV10 single point on a slab in our DFT code, with a search for lower electronic states, 2 runs (64 to 83 atoms): 156 to 1,932 s each on 16 vCPUs (AMD EPYC, Intel Xeon).", "optB88-vdW single point on a slab in our DFT code, with a search for lower electronic states, 2 runs (64 to 83 atoms): 51 to 104 s each on 16 vCPUs (AMD EPYC).", "RPBE single point on a slab in our DFT code, with a search for lower electronic states, 2 runs (64 to 83 atoms): 42 to 107 s each on 16 vCPUs (AMD EPYC, Intel Xeon).", "searches for saddles and their ends with a learned potential, and not DFT (83 atoms): 16 s on one shared H100.", "rev-vdW-DF2 force constants of an adsorbate by finite differences in our DFT code, 4 runs (83 atoms): 390 to 474 s each on 16 vCPUs (AMD EPYC)."]}